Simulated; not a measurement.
{"property": "adsorption energy", "adsorbate": "NH3", "adsorbate_name": "ammonia", "adsorbate_formula": "H3N", "surface": "bare NiO(100)", "series": ["Adsorption of the hydrides of C, N, O and F on bare NiO(100), changing the element", "Adsorption of NHx on bare NiO(100), changing the number of H", "Adsorption of NH3 on bare oxides, changing the oxide"], "definition": "The energy of the slab with one adsorbate, less those of the relaxed clean slab and the free adsorbate, so that a negative one means binding. It has no zero-point, thermal or spin–orbit term.", "method": "Plane-wave PAW DFT, with a dipole correction and Gaussian smearing of 0.01 eV, extrapolated to none. r²SCAN+rVV10 relaxed the slabs at a cutoff of 570 eV with the Γ point. rev-vdW-DF2, RPBE-D3 and HSE06-D3 are self-consistent single points on those structures, at 510 eV. D3 is the dftd3 library's, with zero damping for RPBE and Becke–Johnson damping for HSE06. The free adsorbate is in a box, at Γ. The DFT code's cutoffs are the middle of a smooth edge, and its single points have its search for lower electronic states. Its runs with the adsorbate are spin-polarised, with a free moment.", "slab": "The slab was cut from the bulk crystal, with 3 planes, of which the lowest is held. Its (111) planes of Ni have opposed moments, and the lattice is cubic, at that state's relaxed volume. Its back is bare and relaxed. Its cell has 48 Ni and 48 O, and one adsorbate on one side, which is 0.73 per nm².", "search": "The learned potential PET-MAD with D3, the learned potential PET-OMat with D3 and another learned potential proposed poses from 288 starts and 96 further moves. DFT took a few steps in 10 trials, and went on to relax 3. The search was for the whole molecule, and didn't look for its reactions, whose products may lie much lower. Starts were put in contact, so a barrier may lie between the gas and a structure here.", "known_errors": "Against 25 measured energies of small molecules on bare MgO, TiO₂ and ZnO, r²SCAN+rVV10 passed our check. It missed them by 0.12 eV on average (20% of their mean), always binding too strongly, and changes between like cases by 0.08 eV (23%). The other methods' errors in the energies were 9% in rev-vdW-DF2, 17% in RPBE-D3, 24% in HSE06-D3 and 19% in ωB97M-V. None of those faces was magnetic, so this case counts as unchecked. In 76 adsorptions of molecules on silicon and, less often, its oxide and nitride, mostly weak ones, the mean differences from our values corrected to CCSD(T) were 8% (0.05 eV) for r²SCAN+rVV10, 10% for rev-vdW-DF2, 12% for ωB97M-V, 15% for RPBE-D3 and 17% for HSE06-D3. In 70 random cases, two searches that were at least as thorough as this one differed by over 0.05 eV in five (by up to 1.2 eV, or about 50%), and in a sixth only one of them found a minimum with the molecule whole. So a lower structure is missed in a few per cent or more. In 25 cases, 1.3 to 2 times the area moved the energy by 0.02 eV on average (1%), and 0.19 at most. In 27 cases on nine crystalline faces, a slab half as thick again moved it by 0.01 eV on average (1%) and 0.08 at most, but on rutile TiO₂(110) the thickness moved it by up to 0.3 eV (12%).", "notes": ["No Hubbard U is applied to Ni."], "adsorption_energy_eV": {"r²SCAN+rVV10": -1.04, "rev-vdW-DF2": -0.99, "RPBE-D3": -0.91, "HSE06-D3": -0.9}, "agreement": "The 4 functionals agree on the sign. They span 0.14 eV, or 13% of r²SCAN+rVV10's value.", "log10_of_the_desorption_rate_per_s": {"about": "Only an estimate, which takes the binding energy for the barrier. Its prefactor of 1e15 per second is assumed, and could be off by two or three powers of ten. Each 0.1 eV of error in the energy is about another, and r²SCAN+rVV10 mostly binds too strongly, so the true rate is probably higher, and may lie outside the range. A reaction may come first.", "150 °C": {"r²SCAN+rVV10": 3, "range_over_the_functionals": [3, 4]}, "300 °C": {"r²SCAN+rVV10": 6, "range_over_the_functionals": [6, 7]}}, "in_r²SCAN+rVV10": {"geometry": {"about": "A bond here is a distance within 0.4 Å of the sum of two covalent radii, or 0.3 Å with H.", "binding": "Its N is bonded to 1 Ni of the surface.", "bonds_to_the_surface": {"adsorbate N (which had bonds to 3 H) to surface Ni (which had bonds to 5 O)": {"ang": [2.05], "bond_index_ICOBI": [0.29]}}, "height_of_its_lowest_N_over_the_outermost_Ni_and_O_ang": 2.15, "its_most_changed_bonds_free_and_adsorbed_ang": {"N–H": [[1.013, 1.015], [1.013, 1.014], [1.013, 1.014]]}, "angles_free_and_adsorbed_deg": {"at its bonded N": [[106.4, 106.5, 106.5], [108.2, 108.3, 108.6]]}, "largest_move_in_the_slab_but_for_H_ang": {"Ni": 0.11}, "shortest_distance_to_its_periodic_images_ang": 10.15}, "parts_of_the_energy_eV": {"straining_the_slab": 0.09, "straining_the_adsorbate": 0.01, "joining_the_two_in_those_shapes": -1.14}, "rVV10's_term_within_the_whole_eV": -0.15, "bader_charges_e": {"net_on_the_adsorbate's_atoms": 0.11, "at_its_closest_bonds_before_and_after": {"adsorbate N (which had bonds to 3 H)": [-1.05, -1.07], "surface Ni (which had bonds to 5 O)": [1.25, 1.26]}}, "dipole_of_the_free_adsorbate_debye": 1.5, "shift_of_the_vacuum_level_on_adsorption_eV": -0.6, "moments_muB": {"free_adsorbate": 0.0, "clean_slab": 0.0, "slab_with_the_adsorbate": 0.0, "of_which_on_the_adsorbate_by_hirshfeld": 0.04, "sum_of_the_slab's_atoms'_sizes_clean_and_covered": [77.9, 77.9]}, "vibrations": {"about": "Harmonic and unscaled. The slab is fixed but for atoms bonded to the adsorbate (unless 6.5 or more times as heavy as their partner), so some modes are partly the slab's. The zero-point change is with all of it fixed. The adsorbed list has only modes with over 12% of their kinetic energy on the adsorbate. Modes against the surface are rough, and those under 100 cm⁻¹ aren't listed.", "free_per_cm": [3594, 3594, 3467, 1668, 1667, 1039], "adsorbed_per_cm": [3576, 3563, 3439, 1654, 1634, 1140, 541, 538, 375, 167, 120, 107], "change_of_zero_point_energy_on_adsorption_eV": 0.1}, "structure": {"about": "In Å, from the slab's nearest atom, with z along the outward normal.", "cell_ang": [[11.737, 0.0, 0.0], [0.0, 11.737, 0.0], [0.0, 0.0, 21.0]], "adsorbate": ["N 0.04 0.05 2.05", "H 0.29 -0.85 2.45", "H -0.85 0.34 2.43", "H 0.75 0.73 2.32"], "nearest_atoms_of_the_slab": ["Ni 0.00 0.00 0.00", "O 1.50 1.50 -0.09", "O -1.50 1.50 -0.10", "O 1.49 -1.49 -0.10", "O -1.49 -1.49 -0.10", "Ni -2.94 0.00 -0.13", "Ni -0.01 -2.94 -0.13", "Ni 2.93 0.00 -0.13", "Ni -0.01 2.94 -0.13", "Ni 2.94 2.94 -0.12"]}}, "orbital_levels_from_the_vacuum_eV": {"about": "A thin slab's edges differ from a thick crystal's, and may be those of either face. An empty level within 1.2 eV of the vacuum is left out.", "r²SCAN+rVV10": {"clean_slab_over_the_whole_zone": {"highest_filled": -4.78, "lowest_empty": -2.9}, "free_adsorbate": {"highest_filled": -6.49}, "with_the_adsorbate_on_the_mesh": {"highest_filled": -4.17, "lowest_empty": -2.31, "shares_of_those_on_the_adsorbate": [0.0, 0.01]}}, "HSE06": {"clean_slab_over_the_whole_zone": {"highest_filled": -5.59, "lowest_empty": -2.0}, "free_adsorbate": {"highest_filled": -7.36}, "with_the_adsorbate_on_the_mesh": {"highest_filled": -5.0, "lowest_empty": -1.53, "shares_of_those_on_the_adsorbate": [0.0, 0.13]}}}, "runs_below": "They are those on the slab with its adsorbate, and any that ran out of memory. The references' had like inputs, and are left out with their warnings. The first steps were stopped after six on purpose, which the DFT code can call a failure.", "run_times": ["relaxations with a learned potential, and not DFT (100 atoms): 16 s on one shared H100.", "search for poses with the learned potential PET-MAD-S 1.6.0 and D3 (100 atoms): 713 s on 16 vCPUs (Intel Xeon).", "search for poses with the learned potential PET-OMat-S 1.0.0 and D3 (100 atoms): 492 s on 16 vCPUs (Intel Xeon).", "r²SCAN+rVV10 first steps from several poses in the DFT code, 3 runs (100 atoms): 438 to 825 s each on 8 vCPUs (AMD EPYC).", "r²SCAN+rVV10 relaxation, 3 runs (100 atoms): 93 to 522 s each on 8 vCPUs (AMD EPYC).", "r²SCAN+rVV10 forces at displaced structures, for vibrations, in the DFT code (100 atoms): 1,820 s on 8 vCPUs (AMD EPYC).", "r²SCAN+rVV10 single point, 2 runs (100 atoms): 320 to 493 s each on 8 vCPUs (AMD EPYC).", "rev-vdW-DF2 and RPBE single points (100 atoms): 301 s on 8 vCPUs (AMD EPYC).", "HSE06 single point (100 atoms): 27 s on one H200."]}